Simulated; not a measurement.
{"formula": "Ba2Ca(HPO4)2(H2PO4)2", "space_group": "P2_1/c", "property": "band gap", "method": {"name": "HSE06, without phonons or spin–orbit coupling, but for the values that name the coupling", "program": "dft"}, "notes": ["Coordinates of k are in the reciprocal axes of the conventional cell."], "values": {"band_gap_eV": 7.42, "gap_type": "direct", "valence_top_at": "Γ", "conduction_bottom_at": "Γ", "least_direct_gap_eV": 7.42, "band_gap_with_spin_orbit_eV": 7.42}, "structure": {"cell": {"a": 5.496, "b": 10.204, "c": 12.369, "beta": 100.5}, "sites": [["Ba", "4e", 0.1383, 0.1552, 0.3227], ["Ca", "2a", 0, 0, 0], ["H", "4e", 0.2964, 0.5344, 0.0645], ["H", "4e", 0.3847, 0.6737, 0.757], ["H", "4e", 0.4367, 0.1844, 0.063], ["P", "4e", 0.2361, 0.6943, 0.9457], ["P", "4e", 0.414, 0.0071, 0.7984], ["O", "4e", 0.0749, 0.7278, 0.5087], ["O", "4e", 0.1613, 0.6941, 0.822], ["O", "4e", 0.1812, 0.0078, 0.8476], ["O", "4e", 0.2425, 0.5458, 0.9818], ["O", "4e", 0.3614, 0.0562, 0.1279], ["O", "4e", 0.374, 0.5604, 0.1861], ["O", "4e", 0.4732, 0.1578, 0.782], ["O", "4e", 0.4828, 0.2378, 0.5209]], "relaxed_in": "r²SCAN", "starting_structure": "a measured one from the Crystallography Open Database"}, "ground_state": {"method": "r²SCAN", "program": "dft", "energy_above_hull_meV_per_atom": 0, "band_gap_eV": 6.3, "magnetic_order": "none"}, "notes_on_the_results": {"notes": ["The valence bands are as high at the zone-boundary point k = (0, 0.5, 0), to within 0.01 eV.", "Spin–orbit coupling doesn't change the gap in r²SCAN on this structure, and so is taken not to change HSE06's."], "on_the_method": {"known_error": "In our tests on 19 crystals other than halides to which it gave over 6 eV, HSE06 missed the measured gap, mostly an edge of absorption, by 0.65 eV on average, and was usually too narrow."}}, "run_times": {"this_property": ["HSE06 single point with band energies (58 atoms, 8 k-points, bands at 4 k-points): 30 s on 32 vCPUs (AMD EPYC).", "r²SCAN+SOC single point with band energies (58 atoms, 16 k-points, with a search for the band edges over many further k-points): 48 s on 16 vCPUs (AMD EPYC).", "Together these used 29 vCPU-minutes.", "Of these, the runs added for a study of the band edges with spin–orbit coupling (methods run: r²SCAN+SOC) used 13 vCPU-minutes.", "A calculation may also rest on runs that weren't added for it."]}}